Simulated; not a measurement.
{"formula": "YMg4Cu", "space_group": "Cmmm", "property": "surface energy and work function", "of": {"face": "(1 1 0)", "termination": "half a plane of Mg, with Mg at 0.57 Å and Mg at 0.86 Å beneath it as cut"}, "method": {"name": "r²SCAN on a slab", "program": "dft", "known_error": "In our r²SCAN tests, work functions were 0.2 eV too low on average and up to 0.7 (37 faces of 16 crystals), and five elements' mean surface energies within 21% of measurement; compounds' are untested."}, "notes": ["The surface stress is rough: in our test on one face of a metal, it went from 0.8 to 1.9 N/m with the mesh and the thickness.", "The cut leaves half of one plane on each side, and a face that ends in a whole plane can have very different values.", "The cut breaks 44.6 Mg–Mg (3.09 to 3.55 Å) bonds per nm², for the two new faces together.", "The slab is bare and stoichiometric. A learned potential (PET-OMat) chose its cut and starting positions, from which r²SCAN relaxed it. A reconstruction may have been missed, and no other thickness was tried."], "caution": "The crystal's structure or ground state is in some doubt; see the notes after the results.", "values": {"surface_energy_J_per_m2": 0.87, "work_function_eV": 3.5, "tensile_surface_stress_averaged_over_directions_N_per_m": 0.2, "outer_atoms_move_out_from_slab_middle_A": {"Mg": -0.22}}, "structure": {"cell": {"a": 13.502, "b": 20.225, "c": 3.873}, "sites": [["Y", "4g", 0.3013, 0, 0], ["Y", "4i", 0, 0.3675, 0], ["Mg", "2a", 0, 0, 0], ["Mg", "2c", 0.5, 0, 0.5], ["Mg", "4i", 0, 0.1654, 0], ["Mg", "8p", 0.2453, 0.1687, 0], ["Mg", "8q", 0.119, 0.2558, 0.5], ["Mg", "8q", 0.1314, 0.0802, 0.5], ["Cu", "8q", 0.1591, 0.3947, 0.5]], "relaxed_in": "r²SCAN", "starting_structure": "a calculated one from the Materials Project", "slab": {"atoms": 48, "thickness_A": 11.2, "surface_cell": {"a": 3.87, "b": 24.32, "gamma": 90.0}}}, "ground_state": {"method": "r²SCAN", "program": "dft", "energy_above_hull_meV_per_atom": 0, "magnetic_order": "none"}, "notes_on_the_results": {"notes": ["Another cut of this face gives 0.87 J/m², as the mean of its two sides.", "The remaining notes are on the crystal's structure and ground state.", "Learned potentials relaxed some other structures of this formula and put them higher, and DFT didn't calculate them, so one may still be lower."]}, "run_times": {"this_property": ["The learned potential PET-OMat, first guess at the structure, which DFT may not use (24 atoms): 13 s on 4 vCPUs (Intel Xeon).", "The learned potential PET-OMat, screening and relaxations of candidate slabs, 4 runs: from 57 s (at most 112 atoms, 1 face) to 3.8 min (at most 112 atoms, 12 faces) on 16 vCPUs, summing to 7.6 min.", "r²SCAN relaxation in a fixed cell, 4 runs (cell with vacuum): from 37 s (24 atoms, 30 k-points, 4 steps) to 77 s (48 atoms, 20 k-points, 4 steps) on 16 vCPUs, summing to 3.9 min.", "r²SCAN single point, 8 runs: from 25 s (24 atoms, 70 k-points, cell with vacuum) to 90 s (48 atoms, 252 k-points) on 16 vCPUs (AMD EPYC), summing to 6.8 min.", "Together these used 4.9 vCPU-hours.", "These runs were for 4 cuts of its faces together."]}}